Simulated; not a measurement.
{"formula": "BiScTe3", "space_group": "R3m", "property": "Seebeck coefficient against doping and temperature", "of": {"carriers": "holes"}, "method": {"name": "Boltzmann equation at a constant relaxation time, on HSE06's bands with spin–orbit coupling, as our own script fitted them to its levels and r²SCAN's", "program": "The DFT code and BoltzTraP2 26.3.1", "known_error": "In our tests on five undoped semimetals at 300 K, it had the wrong sign in two, and missed the measured coefficients by 8 to 79 μV/K, while it gave another, Fe₂VAl, a false gap of about 1 eV. In later tests with the DFT code on ScAs and WSi₂, whose bands overlap by over 1 eV, it had the right signs, and missed their small coefficients by up to 7 μV/K. In our tests on 16 doped crystals with gaps under 1 eV in r²SCAN, it missed 66 measured coefficients by 20 μV/K in the median, and nine in ten by under 70. Our checks add no k-points between the lines that a note describes, so a value can occasionally be off by several times what they show, above all where many bands cross near an edge, as in a supercell."}, "notes": ["Each mass is that of one parabolic band with as many holes and the same conductivity or Seebeck coefficient. Those are of the holes alone, and count the undoped crystal's own among them.", "The values without an axis are for grains of all orientations side by side.", "While one sign of carrier conducts, the coefficient depends on how the relaxation time changes with energy, and not on its length. The second set of values has scattering in proportion to the density of states, which in doped crystals missed measurements by more, nearly always falling short, and sometimes had the wrong sign.", "Doping only moves the Fermi level in the static crystal's bands, which is crude at 10²¹ per cm³. Phonon drag and polarons are left out, and whether the crystal can be so doped or so heated isn't calculated.", "The remaining notes are on the crystal's structure and ground state.", "Without spin–orbit coupling, the gap in r²SCAN+rVV10 of a compound of Pb, Bi or Po can be far wider than the real one, as it is in PbTe and Bi₂Te₃.", "With spin–orbit coupling a gap in r²SCAN+rVV10 is usually too narrow, so it needn't be nearer the real one than the gap without."], "caution": "Some of these results are doubtful; see the notes after them.", "values": {"net_doping_per_cm3": [1e+18, 1e+19, 1e+20, 1e+21], "seebeck_coefficient_microvolt_per_K": {"300 K": [37, 85, 67, null], "600 K": [14, 88, 122, null], "900 K": [23, 62, 156, null]}, "seebeck_coefficient_with_scattering_by_density_of_states_microvolt_per_K": {"300 K": [null, null, -12, null], "600 K": [22, 30, -4, null], "900 K": [9, 13, 10, null]}, "seebeck_coefficient_by_axis_microvolt_per_K": {"a": {"300 K": [null, 81, 68, null], "600 K": [-6, 73, 124, null], "900 K": [1, 42, 156, null]}, "c": {"300 K": [123, 105, 60, null], "600 K": [148, 162, 114, null], "900 K": [167, 180, 161, null]}}, "conductivity_over_relaxation_time_1e18_per_ohm_m_s": {"300 K": [0.67, 1.6, 7.9, null], "600 K": [1.6, 1.9, 7.5, null], "900 K": [3.0, 3.1, 7.2, null]}, "conductivity_over_relaxation_time_by_axis_1e18_per_ohm_m_s": {"a": {"300 K": [null, 1.9, 9.4, null], "600 K": [2.1, 2.3, 9.0, null], "900 K": [3.9, 4.0, 8.7, null]}, "c": {"300 K": [0.27, 0.86, 4.8, null], "600 K": [0.64, 0.94, 4.5, null], "900 K": [1.1, 1.3, 4.1, null]}}, "undoped_seebeck_coefficient_microvolt_per_K": {"300 K": -5, "600 K": 4, "900 K": 18}, "undoped_seebeck_coefficient_with_scattering_by_density_of_states_microvolt_per_K": {"300 K": 24, "600 K": 20, "900 K": 8}, "undoped_seebeck_coefficient_by_axis_microvolt_per_K": {"a": {"300 K": null, "600 K": -16, "900 K": -3}, "c": {"300 K": 100, "600 K": 144, "900 K": 165}}, "undoped_conductivity_over_relaxation_time_1e18_per_ohm_m_s": {"300 K": 0.65, "600 K": 1.6, "900 K": 3.0}, "undoped_conductivity_over_relaxation_time_by_axis_1e18_per_ohm_m_s": {"a": {"300 K": null, "600 K": 2.1, "900 K": 3.9}, "c": {"300 K": 0.24, "600 K": 0.62, "900 K": 1.1}}, "undoped_carriers_of_each_sign_per_cm3": {"300 K": 1.5e+18, "600 K": 6.9e+18, "900 K": 1.8e+19}, "fermi_level_below_the_valence_band_top_eV": {"300 K": [0.0, 0.07, 0.25, null], "600 K": [0.01, 0.05, 0.22, null], "900 K": [0.0, 0.03, 0.18, null]}, "conductivity_mass_in_electron_masses": {"300 K": [0.13, 0.18, 0.36, null], "600 K": [0.23, 0.25, 0.38, null], "900 K": [0.32, 0.33, 0.41, null]}, "seebeck_mass_in_electron_masses": {"300 K": [0.15, 0.15, 0.49, null], "600 K": [0.22, 0.23, 0.5, null], "900 K": [0.36, 0.38, 0.54, null]}, "highest_power_factor_over_relaxation_time_1e10_W_per_m_K2_s": {"300 K": 4.9, "600 K": 15, "900 K": 27}, "doping_at_that_power_factor_per_cm3": {"300 K": 3e+20, "600 K": 3e+20, "900 K": 4e+20}, "seebeck_coefficient_at_that_power_factor_microvolt_per_K": {"300 K": 53, "600 K": 91, "900 K": 113}, "with_a_coefficient_of_at_least_100_microvolt_per_K": {"highest_power_factor_over_relaxation_time_1e10_W_per_m_K2_s": {"600 K": 15}, "doping_at_that_power_factor_per_cm3": {"600 K": 2e+20}, "seebeck_coefficient_at_that_power_factor_microvolt_per_K": {"600 K": 101}}, "gap_of_these_bands_eV": 0.02}, "structure": {"cell": {"a": 4.248, "c": 30.965}, "sites": [["Bi", "3a", 0, 0, 0], ["Sc", "3a", 0, 0, 0.2038], ["Te", "3a", 0, 0, 0.3895], ["Te", "3a", 0, 0, 0.5946], ["Te", "3a", 0, 0, 0.8221]], "relaxed_in": "r²SCAN+rVV10", "starting_structure": "a calculated one, made by putting other elements into a structure from the Materials Project or the Crystallography Open Database and relaxing it with the learned potential PET-OMat"}, "ground_state": {"method": "r²SCAN+rVV10", "program": "dft", "energy_above_hull_meV_per_atom": 23, "magnetic_order": "none"}, "notes_on_the_results": {"notes": ["The bands are r²SCAN's, corrected by a fit to HSE06's own levels at 39 k-points. Near the edges the fit misses a point that is left out of it by about 2 meV, on average.", "The bands have a gap of 0.02 eV, against a gap of 0.02 eV in r²SCAN with spin–orbit coupling. A narrow gap or an overlap can change much with the method, and these results with it.", "Within 0.3 eV of their top, the valence bands have maxima at a point near k = (0.02, 0.02, 1.5) (one valley, in one spin–orbit branch). Here k is in the reciprocal axes of the conventional cell. Valleys with a barrier of under 15 meV between them count as one. Where the coupling parts the spins, a valley that is named for a point may lie beside it. Where two bands cross, the interpolation can make the crossing look like a valley.", "The sums count the calculated bands' states within 1.2 eV of the band edges, with BoltzTraP2's limit on the Fermi function's argument (fd._FD_XMAX) set to 60. For the second set, our script finds the mean squared velocity at each energy in bins of 0.005 meV, on up to eight randomly shifted k-meshes.", "BoltzTraP2 interpolated the bands from 745 k-points that symmetry leaves distinct, and misses further points near the edges by about 3 meV. The crystal's lattice planes lie up to 10.3 Å apart, so each k-point near a band edge was put on a line of 16 across the zone, at right angles to those planes. As a check, the sums were repeated with lines of half as many, and with a Fourier series that is smoother from one line to the next, and on a coarser mesh of the interpolated bands, each time with other random shifts. That changes the given tables of Seebeck coefficients and conductivities by 5% or less, with a coefficient's size taken as at least 86 μV/K and at most 500. Any that it changes by over 5%, or doesn't give, is null, as is an axis's coefficient wherever its conductivity is. So is any mass or power factor that rests on one, or itself changes by over 10%, or whose best doping isn't settled.", "The undoped crystal's own electrons and holes change the coefficient by 10 μV/K or more up to 10¹⁸ per cm³ at 300 K, up to 10¹⁹ at 600 K and up to 10²⁰ at 900 K, and the second set's often at heavier doping and lower temperature too. Those values hang on the gap, and on giving electrons and holes the same relaxation time.", "The undoped values hang on the gap, and the coefficient above all on the assumption that electrons and holes have the same relaxation time. At 300 K the two sets disagree even in its sign, so the bands alone don't settle it.", "A Seebeck coefficient is also null where the Fermi level would lie over 0.5 eV beyond the gap, which wasn't calculated.", "The highest power factor is sought among the dopings of 10¹⁷ to 10²¹ per cm³ that give the coefficient the carriers' own sign, and leave the Fermi level within 0.5 eV of the gap. At 300 and 600 K its coefficient is under 100 μV/K in size, so the carriers' own conduction of heat would leave a poor thermoelectric."]}, "run_times": {"this_property": ["r²SCAN single point, 2 runs (5 atoms): 5 s (64 k-points) and 17 s (338 k-points) on 4 vCPUs (Intel Xeon).", "r²SCAN single point with band energies, 4 runs (5 atoms, 64 k-points): from 5 s (bands at 19 k-points) to 8 s (bands at 49 k-points) on 4 vCPUs, summing to 26 s.", "r²SCAN+SOC single point with band energies, 8 runs (5 atoms, 64 k-points): from 8 s (bands at 46 k-points) to 58 s (bands at 135 k-points) on 16 vCPUs, summing to 4.4 min.", "r²SCAN+SOC single point with band energies (5 atoms, 64 k-points, bands at 8 k-points): 18 s on 4 vCPUs (AMD EPYC).", "Gaussian-process model of a hybrid's correction to the bands, 3 runs: 1 s each on 4 vCPUs (Intel Xeon), summing to 3 s.", "HSE06+SOC single point with band energies, 2 runs (5 atoms, 49 k-points, light settings): 1.8 min (bands at 13 k-points) and 1.9 min (bands at 18 k-points) on 16 vCPUs (AMD EPYC).", "BoltzTraP2, band interpolation and Boltzmann transport, 4 runs (5 atoms, 8 bands): from 28 s to 71 s (both of those: 745 irreducible k-points) on 4 vCPUs (AMD EPYC), summing to 3.2 min.", "BoltzTraP2, band interpolation and search for valleys (5 atoms, 8 bands, 212 irreducible k-points): 21 s on 4 vCPUs (AMD EPYC).", "Together these used 2.5 vCPU-hours."]}}